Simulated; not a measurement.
{"formula": "TiO2", "space_group": "P4_2/mnm", "property": "point defect", "of": {"defect": "interstitial C"}, "method": {"name": "r²SCAN supercell at one k-point, searched from several starting structures in PBEsol, relaxed in VASP, given its energies by single points in our DFT code, corrected for its size, and set against HSE06's band edges, with VASP's changes of energy in a larger supercell of 192 atoms", "program": "VASP 6.6.1 for the supercells' structures, with our DFT code for their energies, our DFT code for the band edges and the permittivity, and pydefect 0.10.1 for the correction", "known_error": "This sort of defect wasn't checked systematically, but donors' levels deeper than 0.1 eV were 0.4 eV from measured ones on average, and anion vacancies' 0.6 eV; formation energies were 0.5 eV off for Schottky and Frenkel pairs, nearly all in halides, and a like calculation of neutral oxygen vacancies was 0.8 eV off; those tests had no larger supercell. All those tests but the oxygen vacancies' had VASP's energies for the supercells, and not our DFT code's. The cells weren't relaxed again in our DFT code, which would usually change the energies only slightly. A capture's relaxation and emission peak are more sensitive to that."}, "notes": ["Charges from +4 to 0 were calculated, in a supercell of 78 atoms whose images lie 9.7 Å apart. There, at one mean-value k-point, away from Γ, VASP relaxed 22 defect structures with PBEsol, and then, with r²SCAN, the best at each charge that the defect held. A relaxation stops, often at its first step in the second functional, once it is predicted to gain under 4 meV more in the first or 8 meV in the second, and that gain is counted. One that runs out of steps may have up to 50 meV left. The size correction (after Kumagai and Oba) uses a static permittivity of over 200.", "Only its likeliest places were calculated, so a lower one may have been missed. Only the nearest neighbours are listed, so longer bonds may be left out. In such a compound of Ti, HSE06's gap may be too wide as well as too narrow, and the levels' depths err with it. The edges' error also passes into the formation energies of charged states, and of those with a shallow or localised carrier.", "The remaining notes are on the crystal's structure and ground state.", "A real form can lie above another if it is made at high pressure or temperature. DFT can also misrank two forms, as r²SCAN puts rutile above anatase, and hcp Co above bcc.", "The gap in r²SCAN is typically 20 to 30% too narrow, by our tests."], "caution": "Some of these results are doubtful; see the notes after them.", "structure": {"cell": {"a": 4.597, "c": 2.954}, "sites": [["Ti", "2a", 0, 0, 0], ["O", "4f", 0.3046, 0.3046, 0]], "relaxed_in": "r²SCAN", "starting_structure": "a measured one from the Crystallography Open Database"}, "values": {"host_band_gap_eV": 3.38, "stable_charges": null, "transition_levels": [{"charges": "+4/+3", "above_valence_band_eV": 3.11, "below_conduction_band_eV": 0.27, "kind": "electron localised at the defect"}, {"charges": "+3/+2", "above_valence_band_eV": null, "below_conduction_band_eV": null}], "formation_energy_with_fermi_level_at_valence_band_top_eV": {"+4": -7.68, "+3": -4.57, "+2": null}, "formation_energy_with_fermi_level_in_mid_gap_eV": -0.92, "growth_for_these_energies": {"favours_the_defect": "most", "chemical_potentials_from_elements_at_0_K_eV": {"C": 0.0}, "in_equilibrium_with": ["elemental C"]}, "unpaired_electrons": {"+4": 0, "+3": 1}, "capture_of_a_carrier": {"charge_before": 3, "captures": "hole", "zero_phonon_line_eV": 3.11, "relaxation_energy_eV": 0.77, "mean_phonon_energy_meV": 87, "huang_rhys_factor": 8.9, "classical_barrier_to_nonradiative_capture_eV": 1.77, "emission_peak_if_radiative_eV": 2.34, "emission_width_at_300_K_eV": 0.63}}, "ground_state": {"method": "r²SCAN", "program": "our DFT code", "energy_above_hull_meV_per_atom": 14, "magnetic_order": "none"}, "notes_on_the_results": {"notes": ["Aligned by the mean electrostatic potential, HSE06's valence-band top lies 0.62 eV below r²SCAN's, and its conduction-band bottom 0.57 eV above r²SCAN's, whose gap is 2.19 eV with the supercell's settings. Unless it is said below, a deep level stays put while those edges move, so its depth changes by that edge's shift.", "The formation energies and levels are from single points in our DFT code with r²SCAN, at the same k-point, on the structures that VASP relaxed: the perfect cell's and the defect's at charges of +4, +2 and 0, and also as the trapped electron distorts it. The elements' energies are our DFT code's too, as the chemical potentials are. The structures, the spins, the orbitals that decide which states count, the changes in the larger supercell and the relaxation that follows a capture are VASP's. So are r²SCAN's own gap and band edges above.", "With r²SCAN, VASP also relaxed the states that are stable or nearly so in a larger supercell, of 192 atoms whose images lie 13.0 Å apart, and corrected them likewise. That changed their energies by +0.47 eV at +4, +0.33 eV at +3 with the electron trapped, −0.12 eV at +2 and +0.03 eV at 0. The results include those changes, while the structures, the relaxation that follows a capture and any other state's energy are the first cell's. Counting from the valence-band top, the first cell alone gave (+4/+3) at 3.24 eV; (+3/+2) not settled; (+2/+1) not settled; (+1/0) not settled. A still larger cell might move (+4/+3) and the formation energy by up to as much again, either way.", "At the level (+4/+3) the electron is localised on a single Ti (one with 6 O neighbours). Its energy is taken from the orbital that it fills, in the distorted cell with that orbital empty, since r²SCAN would spread it out, and moves with the conduction-band bottom from r²SCAN to HSE06. The level (+3/+2) isn't given: a further electron may well be held like the one before it, but this method can't show how deeply.", "At a charge of +4, it has 3 O at 1.30 Å, and one Ti atom has moved 1.9 Å away from it. At a charge of 0, it has 2 O at 1.38 Å. At a charge of +3 the defect has the localised electron. 77% of its orbital is on one Ti, with 6% on another Ti nearby. The first Ti's 6 bonds to O, of 1.87 to 2.24 Å, change by between −0.04 and +0.14 Å.", "At a charge of +2 it or the atoms near it can rearrange, but the best such structure that was found misses being stable by 0.35 eV where it comes nearest: it has 3 O at 1.36 Å.", "At a charge of +3 the defect can capture a hole from the valence-band top, which frees 3.11 eV. The atoms then move, by 1.2 amu^½ Å in mass-weighted distance, and give 0.77 eV to phonons, so the emission peaks at 2.34 eV. Of that relaxation, 0.37 eV is the correction for the cell's size, mostly for the ions' polarisation beyond it. The motion and its forces are only those within the cell. By the forces that set off that motion, the phonons' mean energy is 87 meV, and so the Huang–Rhys factor is 8.9. That makes the band 0.61 eV wide at half its height in the cold, and 0.63 eV at 300 K. The two states' parabolas cross 1.8 eV up, which is the classical barrier to capture without light. Any error in HSE06's gap passes into these energies. Stiff modes rule the phonons' mean energy, so the Huang–Rhys factor is a lower bound. In our tests in GaN, this method's emission peaks were 0.15 to 0.9 eV too low.", "No run was made at a negative charge, since the search stops where PBEsol shows no level of the defect's own for more electrons, so such a state isn't ruled out.", "These further numbers aren't settled. By r²SCAN's own states, at +4, +2 and 0, without the trapped one, (+4/0) lies 0.11 eV below the conduction-band bottom.", "Whether a charge more negative than +2 is stable isn't known, since that turns on an energy that this method can't give.", "These numbers aren't settled, and are only for information. The charges that came out stable are +4, +3 and 0. With the Fermi level at the valence-band top, the formation energy came out at −1.20 eV or less at a charge of +2 and 5.41 eV at 0. A bound isn't a run's energy, but that of the next charge with a weakly bound carrier added. Counted from the valence-band top, the runs put the level (+3/0) at 3.33 eV.", "With the Fermi level less than 1.92 eV above the valence-band top its energy is below zero, so it would form until it had pushed the Fermi level back.", "This defect has no settled list of stable charges in r²SCAN or HSE06, so the functionals aren't compared on those, or on whether it has donor or acceptor levels. The one level that can be compared is (+4/+3): r²SCAN and HSE06 put it 92% and 87% of the way up their gaps, and differ by 5% of the gap. Levels that aren't settled in r²SCAN or HSE06 are left out of this comparison, and the functionals may differ more on those. These results aren't independent: the hybrid starts from r²SCAN's structures and spins and tries no other charge, and r²SCAN takes HSE06's band edges. The defect wasn't calculated in DD-RSH-CAM. The programs differ too, since r²SCAN's energies are our DFT code's and a hybrid's are VASP's, which can account for part of any disagreement. In r²SCAN, the two programs put this defect's levels up to 0.08 eV apart, or 2.3% of the gap.", "The remaining notes are on the crystal's structure and ground state.", "The crystal lies 14 meV per atom above another structure of this formula, a measured one (COD 7206075) in space group I4_1/amd."]}, "run_times": {"this_property": ["Our DFT code, r²SCAN single point, 6 runs: from 5 s (6 atoms, 144 k-points) to 66 s (78 atoms, 1 k-point) on 4 vCPUs, summing to 3.3 min.", "Our DFT code, HSE06 single point with band energies (6 atoms, 200 k-points, bands at 3 k-points): 17 s on 16 vCPUs (AMD EPYC).", "Our DFT code, r²SCAN single point with band energies, 2 runs (6 atoms, 490 k-points): 5 s (bands at 23 k-points) and 9 s (bands at 4 k-points) on 4 vCPUs (Intel Xeon).", "Our DFT code, r²SCAN DFPT Γ-point phonons, permittivity and Born charges with their ground state (6 atoms, 216 k-points, further k-points of its own for the field's response): 23 s on 4 vCPUs (AMD EPYC).", "Our DFT code, r²SCAN DFPT Γ-point phonons with their ground state (6 atoms, 882 k-points): 14 s on 16 vCPUs (AMD EPYC).", "pydefect, finite-size charge corrections, 30 runs: 2 to 8 s each on 4 vCPUs (AMD EPYC), summing to 78 s.", "Its runs, timed or not, include those on the perfect crystal, and any on an element, but not those behind its hull of competing phases."]}}